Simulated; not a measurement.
{"formula": "ZrIrPd2", "space_group": "P4/mmm", "property": "relaxed structure and formation energy", "method": {"name": "r²SCAN", "program": "dft", "known_error": "On alloys and other crystals with few anions or none in our tests, it missed measured formation enthalpies by 0.05 eV per atom and volumes by 1.5% on average. Its competing phases and elements may have used any of our builds. Put on one zero, their energies agreed within 0.13 meV per atom in nine of ten, but about one magnetic run in fifty ended in another state."}, "notes": ["A learned potential took the relaxation's first steps, and DFT finished it. No distortion of lower symmetry was looked for, except any that an order of spins or orbitals brings, so the crystal may be unstable against one.", "The values with spin–orbit coupling rest on a further run, with no atom moved. All the others leave it out.", "The hull is built from a list of measured and predicted phases of these elements, in the same method. Most of those were relaxed by a learned potential and then loosely by DFT, which in a few left the potential's cell as it was.", "In our tests the cohesive energies of 22 transition metals missed by 0.4 eV per atom on average, and a compound carries its elements' errors in proportion.", "The states at the Fermi level are averaged over about 0.1 eV.", "The formation energy is relative to ω-Zr (lower in r²SCAN than its usual form), fcc Ir and fcc Pd (ferromagnetic in r²SCAN, unlike the real metal; the moments lower that metal by about 10 meV per Pd atom).", "Our list of phases has no other structure of this formula, so none was compared."], "structure": {"cell": {"a": 3.946, "c": 4.059}, "sites": [["Zr", "1a", 0, 0, 0], ["Ir", "1c", 0.5, 0.5, 0], ["Pd", "2e", 0, 0.5, 0.5]], "relaxed_in": "r²SCAN", "before_relaxation": {"source": "a calculated one from the Alexandria database", "space_group": "P4/mmm", "cell": {"a": 3.978, "c": 4.096}, "sites": [["Zr", "1a", 0, 0, 0], ["Ir", "1c", 0.5, 0.5, 0], ["Pd", "2e", 0, 0.5, 0.5]]}}, "values": {"formation_energy_eV_per_atom": -0.753, "energy_above_hull_meV_per_atom": 79, "cohesive_energy_eV_per_atom": 6.01, "band_gap_eV": 0.0, "states_at_fermi_level_per_eV_per_atom": 0.71, "unenhanced_sommerfeld_coefficient_mJ_per_K2_per_mol_of_atoms": 1.67, "density_g_per_cm3": 13.04, "volume_Å3_per_atom": 15.8, "magnetic_order": "none", "formation_energy_with_spin_orbit_eV_per_atom": -0.745, "band_gap_with_spin_orbit_eV": 0.0, "states_at_fermi_level_with_spin_orbit_per_eV_per_atom": 0.72, "dimensions_of_bonding": 3, "is_polar": false, "nearest_neighbours_Å": {"Pd–Pd": 2.79, "Zr–Ir": 2.79}, "neighbours": {"Zr": "4 Ir at 2.79 Å and 8 Pd at 2.83 Å [cuboctahedron]", "Ir": "4 Zr at 2.79 Å and 8 Pd at 2.83 Å [cuboctahedron]", "Pd": "4 Pd at 2.79 Å, 4 Zr at 2.83 Å and 4 Ir at 2.83 Å [cuboctahedron]"}, "shortest_distances_of_other_pairs_Å": {"Zr–Zr": 3.95, "Ir–Ir": 3.95}, "lowest_mixture_of_other_formulas": [{"formula": "ZrPd3", "space_group": "P6_3/mmc", "share_of_atoms": 0.667, "formation_energy_eV_per_atom": -0.847, "structure_is_from": "the Materials Project"}, {"formula": "ZrIr3", "space_group": "Pm-3m", "share_of_atoms": 0.333, "formation_energy_eV_per_atom": -0.802, "structure_is_from": "the Materials Project"}], "energy_above_that_mixture_meV_per_atom": 79}, "notes_on_the_results": {"notes": ["No lower state came from starting with parallel or opposed spins."]}, "run_times": {"relaxation_and_ground_state": ["The learned potential PET-MAD, first guess at the structure, which DFT may not use (4 atoms): 11 s on 4 vCPUs (AMD EPYC).", "r²SCAN single point, 11 runs: from 4 s (4 atoms, 128 k-points, spin-polarised) to 12 s (8 atoms, 250 k-points, spin-polarised, light settings) on 4 vCPUs (AMD EPYC), summing to 74 s.", "r²SCAN relaxation (4 atoms, 588 k-points, 5 steps): 7 s on 4 vCPUs (AMD EPYC).", "r²SCAN relaxation (4 atoms, 3,168 k-points, 4 steps): 5 s on 16 vCPUs (AMD EPYC).", "r²SCAN single point with band energies (4 atoms, 686 k-points, bands at 292 k-points): 6 s on 4 vCPUs (AMD EPYC).", "r²SCAN single point with density of states (4 atoms, 2,662 k-points): 10 s on 4 vCPUs (AMD EPYC).", "r²SCAN+SOC single point with density of states (4 atoms, 2,662 k-points): 11 s on 16 vCPUs (AMD EPYC).", "Together these used 11 vCPU-minutes."]}}